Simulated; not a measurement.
{"formula": "TiCu6Be6", "space_group": "Immm", "property": "relaxed structure and formation energy", "method": {"name": "r²SCAN", "program": "dft", "known_error": "On alloys and other crystals with few anions or none in our tests, it missed measured formation enthalpies by 0.05 eV per atom and volumes by 1.5% on average. Its competing phases and elements may have used any of our builds. Put on one zero, their energies agreed within 0.13 meV per atom in nine of ten, but about one magnetic run in fifty ended in another state."}, "notes": ["A learned potential took the relaxation's first steps, and DFT finished it. No distortion of lower symmetry was looked for, except any that an order of spins or orbitals brings, so the crystal may be unstable against one.", "The hull is built from a list of measured and predicted phases of these elements, in the same method. Most of those were relaxed by a learned potential and then loosely by DFT, which in a few left the potential's cell as it was.", "In our tests the cohesive energies of 22 transition metals missed by 0.4 eV per atom on average, and a compound carries its elements' errors in proportion.", "The states at the Fermi level are averaged over about 0.1 eV.", "A label such as Cu1 counts that element's sites, in the structure's order.", "The formation energy is relative to ω-Ti (lower in r²SCAN than its usual form), fcc Cu and hcp Be.", "Our list of phases has no other structure of this formula, so none was compared."], "values": {"formation_energy_eV_per_atom": -0.145, "energy_above_hull_meV_per_atom": 11, "cohesive_energy_eV_per_atom": 4.06, "band_gap_eV": 0.0, "states_at_fermi_level_per_eV_per_atom": 0.47, "unenhanced_sommerfeld_coefficient_mJ_per_K2_per_mol_of_atoms": 1.11, "density_g_per_cm3": 6.11, "volume_Å3_per_atom": 10.11, "magnetic_order": "none", "dimensions_of_bonding": 3, "is_polar": false, "nearest_neighbours_Å": {"Be–Be": 2.17, "Cu–Be": 2.28, "Ti–Cu": 2.63}, "neighbours": {"Ti": "8 Cu (4 at 2.63, 2 at 2.69 and 2 at 2.70 Å) and 12 Be (4 at 2.82 and 8 at 2.96 Å)", "Cu1": "6 Be (4 at 2.35 and 2 at 2.42 Å), 7 Cu (1 at 2.38, 2 at 2.49 and 4 at 2.75 Å) and 1 Ti at 2.69 Å", "Cu2": "6 Be (4 at 2.28 and 2 at 2.32 Å), 4 Cu (2 at 2.49 and 2 at 2.68 Å) and 2 Ti at 2.63 Å", "Cu3": "6 Be (4 at 2.35 and 2 at 2.36 Å), 7 Cu (1 at 2.39, 2 at 2.68 and 4 at 2.75 Å) and 1 Ti at 2.70 Å", "Be1": "4 Be at 2.23 Å, 6 Cu (2 at 2.32, 2 at 2.36 and 2 at 2.42 Å) and 2 Ti at 2.82 Å [distorted icosahedron]", "Be2": "4 Be (2 at 2.17 and 2 at 2.23 Å), 6 Cu (2 at 2.28 and 4 at 2.35 Å) and 2 Ti at 2.96 Å [icosahedron]"}, "lowest_mixture_of_other_formulas": [{"formula": "CuBe", "space_group": "Pm-3m", "share_of_atoms": 0.538, "formation_energy_eV_per_atom": -0.114, "structure_is_from": "the Materials Project"}, {"formula": "Ti6Cu8Be15", "space_group": "Fm-3m", "share_of_atoms": 0.372, "formation_energy_eV_per_atom": -0.255, "structure_is_from": "the Materials Project"}, {"formula": "Cu", "share_of_atoms": 0.09}], "energy_above_that_mixture_meV_per_atom": 11}, "structure": {"cell": {"a": 4.348, "b": 7.758, "c": 7.794}, "sites": [["Ti", "2a", 0, 0, 0], ["Cu", "4g", 0, 0.3466, 0], ["Cu", "4h", 0, 0.3099, 0.5], ["Cu", "4i", 0, 0, 0.3469], ["Be", "4j", 0.5, 0, 0.2304], ["Be", "8k", 0.25, 0.25, 0.25]], "relaxed_in": "r²SCAN", "before_relaxation": {"source": "a calculated one from the Alexandria database", "space_group": "Immm", "cell": {"a": 4.398, "b": 7.799, "c": 7.843}, "sites": [["Ti", "2a", 0, 0, 0], ["Cu", "4g", 0, 0.3449, 0], ["Cu", "4h", 0, 0.3127, 0.5], ["Cu", "4i", 0, 0, 0.3454], ["Be", "4j", 0.5, 0, 0.2314], ["Be", "8k", 0.25, 0.25, 0.25]]}}, "notes_on_the_results": {"notes": ["The relaxed crystal is itself among the listed phases, one from Alexandria.", "No lower state came from starting with parallel or opposed spins. The first, coarse run had moments, which died in the relaxation."]}, "run_times": {"relaxation_and_ground_state": ["The learned potential PET-MAD, first guess at the structure, which DFT may not use (13 atoms): 19 s on 4 vCPUs (AMD EPYC).", "r²SCAN single point, 5 runs (13 atoms): from 16 s (256 k-points, light settings) to 50 s (81 k-points, spin-polarised) on 4 vCPUs (Intel Xeon), summing to 2.6 min.", "r²SCAN single point, 4 runs: from 8 s (13 atoms, 768 k-points) to 26 s (26 atoms, 128 k-points, spin-polarised, light settings) on 16 vCPUs (Intel Xeon), summing to 79 s.", "r²SCAN relaxation, 2 runs (13 atoms, 320 k-points, spin-polarised, 6 steps): 20 to 23 s each on 16 vCPUs (Intel Xeon).", "r²SCAN single point with band energies (13 atoms, 375 k-points, bands at 317 k-points): 18 s on 16 vCPUs (Intel Xeon).", "Together these used 49 vCPU-minutes."]}}